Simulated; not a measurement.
{"formula": "TbH2Br", "space_group": "R-3m", "property": "relaxed structure and formation energy", "method": {"name": "r²SCAN+rVV10", "program": "our DFT code", "known_error": "On layered crystals in our tests, it missed measured formation enthalpies by 0.08 eV per atom and volumes by 1.9% on average. Its competing phases and elements may have used one too. Put on one zero, their energies agreed within 0.13 meV per atom in nine of ten, but about one magnetic run in fifty ended in another state."}, "notes": ["The hull is built from a list of measured and predicted phases of these elements, in the same method. Most of those were relaxed by a learned potential and then loosely by DFT, which in a few left the potential's cell as it was.", "The formation energy leaves out zero-point energy, which matters with so much hydrogen.", "A label such as H1 counts that element's sites, in the structure's order.", "Our list of phases has no other structure of this formula, so none was compared.", "Tb is calculated as trivalent, with its 4f electrons held in the core, so their moment and levels are left out. Its PAW file is pslibrary's, regenerated with an added f projector that was set by agreement with VASP.", "The gap in r²SCAN+rVV10 is typically 20 to 30% too narrow, by our tests."], "values": {"formation_energy_eV_per_atom": -1.276, "energy_above_hull_meV_per_atom": 0, "band_gap_eV": 1.99, "gap_is_direct": false, "least_direct_gap_eV": 2.27, "density_g_per_cm3": 6.37, "volume_Å3_per_atom": 15.69, "magnetic_order_without_4f_moments": "none", "dimensions_of_bonding": 2, "is_polar": false, "nearest_neighbours_Å": {"Tb–H": 2.18, "Tb–Br": 2.91}, "neighbours": {"Tb": "7 H (3 at 2.18, 1 at 2.22 and 3 at 2.38 Å) and 3 Br at 2.91 Å", "H1": "4 Tb (1 at 2.22 and 3 at 2.38 Å)", "H2": "3 Tb at 2.18 Å", "Br": "3 Tb at 2.91 Å"}, "shortest_distances_of_other_pairs_Å": {"Tb–Tb": 3.75}, "lowest_mixture_of_other_formulas": [{"formula": "TbH3", "space_group": "P-3c1", "share_of_atoms": 0.5, "formation_energy_eV_per_atom": -0.742, "structure_is_from": "the Materials Project"}, {"formula": "TbHBr2", "space_group": "P6_3/mmc", "share_of_atoms": 0.5, "formation_energy_eV_per_atom": -1.772, "structure_is_by_analogy": true}], "energy_above_that_mixture_meV_per_atom": -18}, "structure": {"cell": {"a": 3.755, "c": 30.834}, "sites": [["Tb", "6c", 0, 0, 0.1146], ["H", "6c", 0, 0, 0.1867], ["H", "6c", 0, 0, 0.4544], ["Br", "6c", 0, 0, 0.2816]], "relaxed_in": "r²SCAN+rVV10", "before_relaxation": {"source": "a calculated one from the Materials Project", "space_group": "R-3m", "cell": {"a": 3.771, "c": 31.368}, "sites": [["Tb", "6c", 0, 0, 0.1153], ["H", "6c", 0, 0, 0.1862], ["H", "6c", 0, 0, 0.4548], ["Br", "6c", 0, 0, 0.2799]]}}, "notes_on_the_results": {"notes": ["DFT reaches this structure both by itself and after a learned potential has taken the relaxation's first steps. No distortion of lower symmetry was looked for, except any that an order of spins or orbitals brings, so the crystal may be unstable against one.", "The strongest bonds, judged by their lengths, form layers, and the shortest contact between those is Br–Br at 3.86 Å.", "The formation energy is relative to hcp Tb (with weak ferromagnetic 5d moments in r²SCAN+rVV10; another order or stacking of that metal may lie slightly lower), H₂ molecules and solid Br₂.", "The relaxed crystal is itself among the listed phases, one from the Materials Project, and the Materials Project or the COD lists a sample in its space group.", "Formation energies here have false steps from one lanthanide to the next. The energy above the hull mostly cancels these steps. These calculations overstate the lanthanides' contraction. In our r²SCAN tests against measured cells, insulators' volumes were typically 2% too large with Pr or Nd and 1 to 2% too small with Dy to Tm, against 0.5% too large with Y, La or Lu.", "No moments survive from a start with parallel spins.", "The band gap is indirect, from Γ to a point near k = (0.1, 0.1, 0). The least direct gap lies at Γ. Here k is in the reciprocal axes of the conventional cell."]}, "run_times": {"relaxation_and_ground_state": ["Our DFT code, r²SCAN+rVV10 single point, 2 runs (8 atoms, 100 k-points, spin-polarised): 6 to 7 s each on 4 vCPUs (AMD EPYC).", "Our DFT code, r²SCAN+rVV10 relaxation, 4 runs (8 atoms): from 5 s (100 k-points, 2 steps) to 11 s (100 k-points, 7 steps) on 4 vCPUs (AMD EPYC), summing to 30 s.", "Our DFT code, r²SCAN+rVV10 relaxation (8 atoms, 432 k-points, 2 steps): 5 s on 16 vCPUs (AMD EPYC).", "Our DFT code, r²SCAN+rVV10 single point with band energies, 3 runs (8 atoms, 100 k-points): from 5 s (bands at 8 k-points) to 7 s (bands at 60 k-points) on 4 vCPUs (AMD EPYC), summing to 18 s.", "Together these used 5.4 vCPU-minutes."]}}